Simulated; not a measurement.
{"formula": "CdInPS", "space_group": "R3m", "property": "core-level shift in X-ray photoemission", "of": {"line": "S 2p", "reference": "2H-TaS₂, in space group 194"}, "method": {"name": "r²SCAN without spin–orbit coupling, with a core electron taken out of one atom in a supercell of 64 atoms, and the valence electrons relaxed (ΔSCF). Our own script subtracts the reference crystal's result", "program": "VASP 6.6.1, with our DFT code and pydefect 0.10.1 for a charged supercell's images", "known_error": "In our tests on 31 lines of mostly covalent crystals with a gap and no oxygen or halogen, it missed the measured shifts by 0.3 eV on average, usually too high, and by about 0.9 in diamond, AlN and ZnS, while in ionic oxides most shifts were about 1 eV too high."}, "notes": ["The hole leaves the supercell charged. The screening part includes a correction of +0.24 eV for its periodic images, with the electrons' permittivity of 7.1 to 7.5 that our DFT code gives in r²SCAN.", "Counted from the valence band's top, as the known error's measurements of such crystals are too, a shift tells as much of that top as of the atom's charge. Counted from the Fermi level, as most spectra are, the line would lie higher by up to that top's real distance from the conduction band. The top is r²SCAN's, whose error differs between kinds of state, so a small shift between two crystals with unlike tops may be the functional's.", "A positive shift is a higher binding energy than the reference's. The initial-state part is from the level's depth in the ground state, and the screening part is positive where the hole is screened less well than in the reference. Satellites, vibrations and surfaces are left out.", "The level's depth is from the crystal's own cell, and the screening part from two runs of the supercell with the same settings, with the hole and without. There the hole's atom is a species of its own, and the others may have softer PAW files.", "The reference was calculated at its measured structure.", "The remaining notes are on the crystal's structure and ground state.", "The gap in r²SCAN+rVV10 is typically 20 to 30% too narrow, by our tests."], "structure": {"cell": {"a": 4.148, "c": 20.371}, "sites": [["Cd", "3a", 0, 0, 0], ["In", "3a", 0, 0, 0.4966], ["P", "3a", 0, 0, 0.1242], ["S", "3a", 0, 0, 0.6208]], "relaxed_in": "r²SCAN+rVV10", "starting_structure": "a calculated one, made by putting other elements into a structure from the Materials Project or the Crystallography Open Database and relaxing it with the learned potential PET-OMat"}, "values": {"binding_energy_from_the_valence_band_top_eV": 161.07, "binding_energy_shift_eV": 0.26, "initial_state_part_eV": -0.15, "screening_part_eV": 0.42, "counted_from": "the valence band's top", "reference_counted_from": "the Fermi level"}, "ground_state": {"method": "r²SCAN+rVV10", "program": "our DFT code", "energy_above_hull_meV_per_atom": 12, "magnetic_order": "none"}, "run_times": {"this_property": ["Our DFT code, r²SCAN DFPT permittivity and Born charges with their ground state (4 atoms, 392 k-points, 1,323-point k-mesh for the density and further k-points of its own for the field's response): 31 s on 16 vCPUs (AMD EPYC).", "pydefect, image-charge correction: 2 s on 4 vCPUs (AMD EPYC).", "Its runs, timed or not, include those on its reference."]}}